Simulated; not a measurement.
{"series": "Permittivity and gap: perovskite SrTiO₃ with 4 M for Sr in 8 formula units, with its cations in a quasi-random order, as a (001) film at −1% biaxial strain", "what_changes": "M", "about": "These values are gathered from the members' own records, and the series may have further members that aren't given here. A pair of members is compared in the methods that have both. The methods disagree on it if two put it in opposite orders, each by more than any stated margin, and it's otherwise too close to tell if one is within that margin. Signs are counted likewise. A percentage is null where the mean size is within the margin. Agreement between methods doesn't show that they're right.", "quantities": [{"quantity": "1000 over the static permittivity normal to the film", "methods_and_checks": ["DFT in VASP at 0 K, in small ordered cells, from structures that the learned potential PET-MAD proposed. Each functional has its own relaxations. A ferroelectric cell's permittivity is that of one frozen domain. So a dopant or strain that makes it more polar can lower it here, and yet raise it at room temperature, by bringing the Curie point nearer. No such permittivity has a check against measurements. Of the checks against measurements that bear on such cells, r²SCAN+rVV10 passed 2 and missed 4, as the members' records say. It missed the check of changes with doping and alloying. A doped cell is one arrangement in one shape of cell, either of which can decide the sign of a change. Undoped SrTiO₃ is slightly ferroelectric here in r²SCAN+rVV10 and PBEsol, but not in the LDA, so a change that undoes this can raise its permittivity. The real crystal isn't polar even when cold, because of its ions' quantum motion, which is left out here."], "members": [{"member": "Ba", "note": "As the cell repeats, its added Ba atoms form an endless network of sites under 4 Å apart. By formal charges, its ions' shifts give a polarisation in µC/cm² of 19.4 in r²SCAN+rVV10, 20.6 in PBEsol and 16.7 in the LDA. Its own record lists a doubt.", "r²SCAN+rVV10": 26.0, "PBEsol": 24.7, "LDA": 18.0}, {"member": "Ca", "note": "As the cell repeats, its added Ca atoms form an endless network of sites under 4 Å apart. Its own record lists a doubt."}]}, {"quantity": "1000 over the mean static permittivity", "methods_and_checks": ["DFT in VASP at 0 K, in small ordered cells, from structures that the learned potential PET-MAD proposed. Each functional has its own relaxations. A ferroelectric cell's permittivity is that of one frozen domain. So a dopant or strain that makes it more polar can lower it here, and yet raise it at room temperature, by bringing the Curie point nearer. No such permittivity has a check against measurements. Of the checks against measurements that bear on such cells, r²SCAN+rVV10 passed 2 and missed 4, as the members' records say. It missed the check of changes with doping and alloying. A doped cell is one arrangement in one shape of cell, either of which can decide the sign of a change. Undoped SrTiO₃ is slightly ferroelectric here in r²SCAN+rVV10 and PBEsol, but not in the LDA, so a change that undoes this can raise its permittivity. The real crystal isn't polar even when cold, because of its ions' quantum motion, which is left out here."], "members": [{"member": "Ba", "note": "As the cell repeats, its added Ba atoms form an endless network of sites under 4 Å apart. By formal charges, its ions' shifts give a polarisation in µC/cm² of 19.4 in r²SCAN+rVV10, 20.6 in PBEsol and 16.7 in the LDA. Its own record lists a doubt.", "r²SCAN+rVV10": 3.1, "PBEsol": 2.9, "LDA": 6.7}, {"member": "Ca", "note": "As the cell repeats, its added Ca atoms form an endless network of sites under 4 Å apart. Its own record lists a doubt."}]}, {"quantity": "the permittivity between fields of ±1 MV/cm normal to the film", "methods_and_checks": ["DFT in VASP at 0 K, in small ordered cells, from structures that the learned potential PET-MAD proposed. Each functional has its own relaxations. Of the checks against measurements that bear on such cells, r²SCAN+rVV10 passed none and missed 1, as the members' records say. A doped cell is one arrangement in one shape of cell, either of which can decide the sign of a change."], "members": [{"member": "Ba", "note": "As the cell repeats, its added Ba atoms form an endless network of sites under 4 Å apart. Its own record lists a doubt.", "r²SCAN+rVV10": 38.7, "PBEsol": 40.6, "LDA": 59.7}, {"member": "Ca", "note": "As the cell repeats, its added Ca atoms form an endless network of sites under 4 Å apart. The field switches it in r²SCAN+rVV10 and the LDA. Its own record lists a doubt."}]}, {"quantity": "the gap, in eV", "methods_and_checks": ["DFT in VASP at 0 K, in small ordered cells, from structures that the learned potential PET-MAD proposed. Each functional has its own relaxations, but for the hybrids and any G₀W₀, which are on the r²SCAN+rVV10 structures. Of the checks against measurements that bear on such cells, HSE06 passed 1 and missed none, as the members' records say. A doped cell is one arrangement in one shape of cell, either of which can decide the sign of a change."], "members": [{"member": "Ba", "note": "As the cell repeats, its added Ba atoms form an endless network of sites under 4 Å apart. Its own record lists a doubt.", "r²SCAN+rVV10": 2.27, "PBEsol": 1.87, "LDA": 1.86, "HSE06": 3.38, "dielectric-dependent hybrid": 3.33}, {"member": "Ca", "note": "As the cell repeats, its added Ca atoms form an endless network of sites under 4 Å apart. Its own record lists a doubt.", "r²SCAN+rVV10": 2.57, "PBEsol": 2.16, "LDA": 2.17, "HSE06": 3.71, "dielectric-dependent hybrid": 3.66}], "agreement": {"margin": 0.02, "all methods": {"on_each_member's_sign": {"agree": 2, "disagree": 0}, "on_each_pair's_order": {"agree": 1, "disagree": 0}}, "PBEsol against r²SCAN+rVV10": {"on_each_member's_sign": {"agree": 2, "disagree": 0}, "on_each_pair's_order": {"agree": 1, "disagree": 0}, "mean_difference": -0.405, "mean_absolute_difference_as_percent_of_the_mean_size": 16.7, "mean_absolute_difference_in_changes_between_members_as_percent_of_their_mean_size": 3.3}, "LDA against r²SCAN+rVV10": {"on_each_member's_sign": {"agree": 2, "disagree": 0}, "on_each_pair's_order": {"agree": 1, "disagree": 0}, "mean_difference": -0.405, "mean_absolute_difference_as_percent_of_the_mean_size": 16.7, "mean_absolute_difference_in_changes_between_members_as_percent_of_their_mean_size": 3.3}, "HSE06 against r²SCAN+rVV10": {"on_each_member's_sign": {"agree": 2, "disagree": 0}, "on_each_pair's_order": {"agree": 1, "disagree": 0}, "mean_difference": 1.12, "mean_absolute_difference_as_percent_of_the_mean_size": 46.5, "mean_absolute_difference_in_changes_between_members_as_percent_of_their_mean_size": 10.0}, "dielectric-dependent hybrid against r²SCAN+rVV10": {"on_each_member's_sign": {"agree": 2, "disagree": 0}, "on_each_pair's_order": {"agree": 1, "disagree": 0}, "mean_difference": 1.08, "mean_absolute_difference_as_percent_of_the_mean_size": 44.4, "mean_absolute_difference_in_changes_between_members_as_percent_of_their_mean_size": 10.0}}}]}